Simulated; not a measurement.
{"formula": "MgSeF6", "space_group": "P2_1/c", "property": "band gap under pressure", "method": {"name": "r²SCAN, from cells of slightly less and more volume with the shape and atoms relaxed, at 0 K", "program": "dft", "known_error": "In our tests of r²SCAN on nine mostly stiff crystals without moments, the gap's dE/d ln V was on average 1.0 eV from the measured one and its dE/dP 7 meV per GPa, though a soft crystal's error per GPa can be many times that."}, "notes": ["The remaining notes are on the crystal's structure and ground state.", "The gap of a halide in r²SCAN is typically 25 to 35% too narrow, by our tests."], "caution": "Some of these results are doubtful; see the notes after them.", "structure": {"cell": {"a": 5.186, "b": 5.427, "c": 9.134, "beta": 124.51}, "sites": [["Mg", "2a", 0, 0, 0], ["Se", "2d", 0.5, 0, 0.5], ["F", "4e", 0.1425, 0.1945, 0.4463], ["F", "4e", 0.2575, 0.7012, 0.4465], ["F", "4e", 0.3622, 0.0225, 0.2536]], "relaxed_in": "r²SCAN", "starting_structure": "a calculated one from the Alexandria database"}, "values": {"gap_slope_with_pressure_meV_per_GPa": 53.1, "gap_slope_with_log_volume_eV": -1.35, "least_direct_gap_slope_with_log_volume_eV": -0.89, "hydrostatic_bulk_modulus_GPa": 25.5}, "ground_state": {"method": "r²SCAN", "program": "dft", "energy_above_hull_meV_per_atom": 129, "band_gap_eV": 4.97, "magnetic_order": "none"}, "notes_on_the_results": {"notes": ["With 2% less and more volume (steps of 0.02 in ln V), and the shape and atoms relaxed, the pressure changes by +0.54 and −0.48 GPa, which is a bulk modulus of 25.5 GPa. Each 1% of volume changes a by 0.51%, b by 0.19% and c by 0.38%, and the angles too.", "The r²SCAN gap changes by +28 meV when squeezed and by −26 meV when stretched, so dE/d ln V is −1.35 eV and dE/dP is 53.1 meV per GPa.", "The least direct gap changes by +17 meV when squeezed and by −19 meV when stretched, so its dE/d ln V is −0.89 eV and its dE/dP is 35.0 meV per GPa.", "A slope of under 1 eV in the volume is within the method's error, so even its sign is unsure."]}, "run_times": {"this_property": ["r²SCAN relaxation in a fixed cell, 7 runs (16 atoms, 200 k-points): from 8 s (1 step) to 18 s (3 steps) on 16 vCPUs (AMD EPYC), summing to 95 s.", "r²SCAN single point with band energies, 3 runs (16 atoms, bands at 56 k-points): from 7 s (54 k-points) to 8 s (48 k-points) on 16 vCPUs (AMD EPYC), summing to 22 s.", "Together these used 31 vCPU-minutes."]}}